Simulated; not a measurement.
{"formula": "TbMn6Sn6", "space_group": "P6/mmm", "property": "surface energy and work function", "of": {"face": "(0 0 0 1)", "termination": "half a plane of Sn, with Sn at 1.50 Å beneath it as cut"}, "method": {"name": "r²SCAN on a slab", "program": "our DFT code", "known_error": "In our r²SCAN tests on four faces of Fe and Ni, work functions were 0.25 to 1.0 eV too low, and Fe's mean surface energy matched measurement; other magnets' are untested."}, "notes": ["The slab was started in the crystal's magnetic order, and no other was tried at the face.", "The surface stress is rough: in our test on one face of a metal, it went from 0.8 to 1.9 N/m with the mesh and the thickness.", "The moments are sizes, for each element's outermost atoms, however deep those lie. Each is within a sphere whose radius is about 0.4 of its atom's shortest bond, so a change in that bond at the face changes the value by that alone.", "The cut leaves half of one plane on each side, and a face that ends in a whole plane can have very different values.", "The cut breaks 28.6 Sn–Sn (3.00 to 3.61 Å) and 21.4 Mn–Sn (2.84 Å) bonds per nm², for the two new faces together.", "The slab is bare and stoichiometric. A learned potential (PET-OMat) chose its cut and starting positions, from which r²SCAN relaxed it. A reconstruction may have been missed, and no other thickness was tried.", "The values leave out spin–orbit coupling.", "The remaining notes are on the crystal's structure and ground state.", "Tb is calculated as trivalent, with its 4f electrons held in the core, so their moment and levels are left out. Its PAW file is pslibrary's, regenerated with an added f projector that was set by agreement with VASP.", "The ground state's values with spin–orbit coupling are our DFT code's without it, plus the changes that VASP finds in r²SCAN, since our DFT code can't add it with our PAW files that hold 4f electrons in the core.", "r²SCAN can give a metal moments that are too large, or that the real one lacks, and can choose the wrong order.", "r²SCAN's large moments on Mn made several metals' volumes over 5% too large in our tests."], "caution": "The crystal's structure or ground state is in some doubt; see the notes after the results.", "values": {"surface_energy_J_per_m2": 0.94, "work_function_eV": 4.66, "tensile_surface_stress_averaged_over_directions_N_per_m": 1.6, "outer_atoms_move_out_from_slab_middle_A": {"Sn": 0.07}, "moment_within_spheres_of_topmost_atoms_μB": {"Mn": 3.95}, "their_moment_within_spheres_in_the_crystal_μB": {"Mn": 3.74}}, "structure": {"cell": {"a": 5.685, "c": 9.143}, "sites": [["Tb", "1a", 0, 0, 0], ["Mn", "6i", 0.5, 0, 0.2469], ["Sn", "2c", "1/3", "2/3", 0], ["Sn", "2d", "1/3", "2/3", 0.5], ["Sn", "2e", 0, 0, 0.3358]], "relaxed_in": "r²SCAN", "starting_structure": "a measured one from the Crystallography Open Database", "slab": {"atoms": 52, "thickness_A": 18.3, "surface_cell": {"a": 5.69, "b": 9.85, "gamma": 90.0}}}, "ground_state": {"method": "r²SCAN", "program": "our DFT code", "energy_above_hull_meV_per_atom": 5, "magnetic_order_without_4f_moments": "ferromagnetic", "kind_of_order_is_decided_in_this_method": false}, "notes_on_the_results": {"notes": ["Another cut of this face gives 0.88 J/m², as the mean of its two sides.", "The remaining notes are on the crystal's structure and ground state.", "Its volume ends 7% larger than in the measured structure from which it began, which is beyond the usual error.", "The magnetic order is undecided, since the lowest states are too close to rank with confidence."]}, "run_times": {"this_property": ["The learned potential PET-OMat, first guess at the structure, which DFT may not use (13 atoms): 9 s on 4 vCPUs (Intel Xeon).", "The learned potential PET-OMat, screening and relaxations of candidate slabs, 3 runs (at most 96 atoms): from 66 s (1 face) to 2.3 min (12 faces) on 16 vCPUs, summing to 4.7 min.", "Our DFT code, r²SCAN relaxation in a fixed cell, 4 runs (spin-polarised, cell with vacuum, 5 steps): from 70 s (26 atoms, 49 k-points) to 3.0 min (39 atoms, 28 k-points) on 16 vCPUs (AMD EPYC), summing to 8.2 min.", "Our DFT code, r²SCAN single point, 8 runs (spin-polarised): from 22 s (13 atoms, 800 k-points) to 5.9 min (39 atoms, 60 k-points, cell with vacuum) on 16 vCPUs (AMD EPYC), summing to 20 min.", "Together these used 8.9 vCPU-hours.", "These runs were for 4 cuts of its faces together."]}}